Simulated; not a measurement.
{"formula": "HgCr2Se4", "space_group": "Fd-3m", "property": "the elastic constants, and the bulk, shear and Young's moduli, in HSE06", "method": {"name": "small strains in HSE06, starting from the crystal as relaxed in HSE06", "program": "dft", "run_in": "HSE06", "in_general": "The crystal is relaxed in HSE06, with D3 dispersion if its ground state is in HSE06+D3 or has layers, chains or molecules, and strained slightly along each independent direction, in its magnetic order. Each cell's atoms are relaxed on a coarse k-mesh, and r²SCAN's change of stress on a fine one corrects for that, except in magnetic, correlated or nearly gapless insulators. The moduli are Hill's means at 0 K. The DFT code relaxes the crystal and each strained cell's atoms, and gives the stresses. Our own scripts combine them and fit the constants.", "caveats": ["Those differ slightly, which adds to the error of any difference between the runs, and can by itself fail a check."]}, "caution": "Some of these results are doubtful; see the notes after them.", "structure": {"origin_choice": 2, "cell": {"a": 10.823}, "sites": [["Hg", "8a", 0.125, 0.125, 0.125], ["Cr", "16d", 0.5, 0.5, 0.5], ["Se", "32e", 0.2654, 0.2654, 0.2654]], "relaxed_in": "HSE06", "starting_structure": "a calculated one from the Materials Project"}, "values": {"bulk_modulus_in_HSE06_in_GPa": 72, "shear_modulus_in_HSE06_in_GPa": 30, "Young's_modulus_in_HSE06_in_GPa": 79}, "notes_on_the_results": {"notes": ["The DFT code strained the relaxed crystal in HSE06. Its largest moment is 3.03 μB. Its stresses are corrected for a coarse k-mesh by runs of r²SCAN. r²SCAN has next to no gap there, so that correction is rough.", "Elastic constants in GPa (atoms relaxed under strains of about 2%): C₁₁ = 98.9, C₁₂ = 59.2, C₄₄ = 39.3.", "A polycrystal, by Hill's mean: bulk modulus 72.5 GPa, shear modulus 29.9 GPa, Young's modulus 78.8 GPa, Poisson's ratio 0.32.", "With 27 k-points on the coarse mesh in place of 16, the bulk and shear moduli are 72.5 and 29.8 GPa, and single strains' stiffnesses move by up to 1%.", "Held at the hybrid's lattice and not its own, and with its atoms relaxed, r²SCAN gives a bulk modulus of 72.7 GPa and a shear modulus of 27.1 GPa."], "on_the_method": {"caveats": ["The DFT code strained the relaxed crystal in HSE06. Its largest moment is 3.03 μB. Its stresses are corrected for a coarse k-mesh by runs of r²SCAN.", "r²SCAN has next to no gap there, so that correction is rough.", "With 27 k-points on the coarse mesh in place of 16, the bulk and shear moduli are 72.5 and 29.8 GPa, and single strains' stiffnesses move by up to 1%."]}}, "run_times": {"this_calculation": ["r²SCAN relaxation in a fixed cell for the elastic constants, 3 runs (14 atoms, 8×8×8 k-mesh, spin-polarised): from 79 s (3 steps) to 6.6 min (4 steps) on 16 vCPUs, summing to 12 min.", "HSE06 relaxation in a fixed cell for the elastic constants, 3 runs (14 atoms, 16 k-points, spin-polarised): from 45 s (2 steps) to 99 s (3 steps) on 16 vCPUs, summing to 3.3 min.", "r²SCAN single point for the elastic constants, 5 runs (14 atoms, spin-polarised): from 45 s (16 k-points) to 62 s (3×3×3 k-mesh) on 4 vCPUs (Intel Xeon), summing to 4.7 min.", "r²SCAN single point for the elastic constants, 3 runs (14 atoms, 8×8×8 k-mesh, spin-polarised): 33 s to 1.9 min each on 16 vCPUs, summing to 3.2 min.", "HSE06 single point for the elastic constants, 2 runs (14 atoms, 3×3×3 k-mesh, spin-polarised): 40 to 42 s each on 16 vCPUs (AMD EPYC).", "Together these used 5.5 vCPU-hours."]}}